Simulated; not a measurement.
{"formula": "SrAg2SnS4", "space_group": "I222", "property": "phonon spectrum", "method": {"name": "harmonic phonons by finite displacements in r²SCAN", "program": "The DFT code for the forces and phonopy 4.13 for the dynamical matrices, with our own scripts for the force constants, their interpolation and the sums", "known_error": "In our tests of r²SCAN on insulators without moments, the highest optical frequency at Γ, without any longitudinal shift, was typically 1.3% from the measured one (91 crystals) and the entropy at 298 K 1.2% (62), with nine in ten within about 6 and 4%, but one soft polar mode was 30% too low. Those tests had phonopy's usual interpolation, and not this one, which hasn't been tested against measurement. It's least sure for the softest sound waves, which it can make too stiff or too soft, and so for the displacements, above all in layers, chains or molecules."}, "notes": ["The force constants are from frozen waves at 5 distinct wavevectors, on a superlattice that is at least 12 Å across.", "The LO–TO splitting is from Born charges and ε∞ found by perturbation theory with r²SCAN.", "The optical frequencies at Γ are without the shift of the longitudinal modes.", "The sums over the modes are given whether or not the crystal survives to each temperature, and leave out anharmonicity and thermal expansion.", "An instability between the calculated wavevectors could be missed, as could a weak one to a uniform strain.", "The Debye temperature is that of a Debye spectrum with the same mean frequency, and can lie far from the usual one, which rests on the sound waves.", "Wavevectors q are in the reciprocal axes of the conventional cell.", "The values leave out spin–orbit coupling.", "The remaining notes are on the crystal's structure and ground state.", "r²SCAN puts Cu's and Ag's filled d levels too high, so such a compound's gap is typically 0.6 to 1.1 eV too narrow, and can close."], "values": {"has_imaginary_modes": false, "highest_frequency_cm-1": 371, "optical_frequencies_at_gamma_cm-1": [53, 54, 55, 62, 66, 70, 87, 109, 110, 135, 136, 146, 166, 207, 241, 255, 256, 330, 347, 351, 353], "highest_longitudinal_frequency_at_gamma_cm-1": 371, "frequencies_at_zone_boundary_cm-1": {"q = (0, 1/2, 1/2)": [33, 47, 48, 54, 55, 62, 66, 69, 81, 94, 102, 108, 129, 134, 158, 173, 207, 233, 261, 266, 337, 350, 352, 355], "q = (0, 0, 1)": [36, 38, 41, 59, 64, 66, 68, 72, 73, 91, 103, 119, 123, 139, 143, 178, 181, 264, 264, 264, 341, 351, 352, 354], "q = (1/2, 0, 1/2)": [37, 43, 46, 54, 63, 63, 71, 75, 81, 82, 101, 103, 127, 130, 156, 177, 219, 226, 259, 268, 337, 351, 352, 355], "q = (1/2, 1/2, 0)": [40, 41, 47, 49, 55, 61, 68, 76, 82, 92, 92, 119, 123, 131, 157, 172, 216, 234, 252, 266, 337, 350, 353, 354]}, "dispersion_cm-1": {"(ζ, 0, 0)": {"ζ = 0": [0, 0, 0, 53, 54, 55, 66, 70, 70, 87, 110, 112, 136, 146, 149, 166, 207, 241, 255, 274, 330, 347, 351, 371], "ζ = 1/4*": [21, 23, 48, 50, 53, 64, 64, 70, 75, 81, 103, 112, 134, 134, 154, 167, 214, 234, 255, 274, 332, 347, 351, 368], "ζ = 1/2*": [34, 38, 45, 52, 60, 65, 66, 72, 80, 81, 94, 115, 128, 130, 164, 166, 217, 229, 255, 273, 337, 348, 352, 359], "ζ = 3/4*": [37, 39, 46, 54, 58, 64, 64, 74, 75, 94, 95, 118, 125, 135, 161, 176, 188, 250, 260, 270, 342, 351, 352, 353], "ζ = 1": [36, 38, 41, 59, 64, 66, 68, 72, 73, 91, 103, 119, 123, 139, 143, 178, 181, 264, 264, 264, 341, 351, 352, 354]}, "(0, ζ, 0)": {"ζ = 0": [0, 0, 0, 53, 54, 56, 62, 66, 82, 97, 109, 110, 135, 146, 149, 166, 207, 241, 256, 274, 330, 347, 353, 366], "ζ = 1/4*": [21, 22, 38, 47, 56, 60, 62, 65, 82, 92, 102, 116, 134, 139, 155, 166, 215, 229, 259, 273, 332, 348, 352, 363], "ζ = 1/2*": [36, 40, 45, 52, 57, 63, 69, 71, 78, 87, 96, 121, 130, 132, 165, 166, 204, 233, 261, 271, 337, 348, 352, 357], "ζ = 3/4*": [37, 43, 43, 55, 59, 63, 72, 72, 77, 93, 97, 120, 124, 134, 159, 176, 180, 252, 263, 268, 341, 350, 353, 353], "ζ = 1": [36, 38, 41, 59, 64, 66, 68, 72, 73, 91, 103, 119, 123, 139, 143, 178, 181, 264, 264, 264, 341, 351, 352, 354]}, "(0, 0, ζ)": {"ζ = 0": [0, 0, 0, 53, 54, 55, 62, 66, 70, 87, 109, 119, 135, 136, 146, 205, 207, 244, 255, 256, 330, 351, 353, 363], "ζ = 1/4*": [20, 21, 30, 50, 56, 59, 61, 67, 76, 86, 108, 112, 132, 136, 148, 197, 206, 248, 256, 257, 332, 351, 353, 362], "ζ = 1/2*": [33, 37, 38, 48, 59, 62, 65, 80, 85, 90, 98, 105, 126, 137, 151, 181, 200, 256, 259, 260, 336, 351, 352, 358], "ζ = 3/4*": [37, 38, 40, 55, 63, 65, 66, 76, 81, 93, 102, 110, 123, 138, 149, 172, 191, 262, 262, 263, 339, 351, 352, 355], "ζ = 1": [36, 38, 41, 59, 64, 66, 68, 72, 73, 91, 103, 119, 123, 139, 143, 178, 181, 264, 264, 264, 341, 351, 352, 354]}}, "density_of_states": {"bin_width_cm-1": 20, "percent_of_modes": [0, 6, 14, 16, 9, 6, 8, 4, 4, 2, 3, 3, 4, 5, 0, 0, 4, 12, 1]}, "mean_frequency_cm-1": 157, "mean_frequency_by_element_cm-1": {"Ag": 76, "Sr": 79, "Sn": 146, "S": 220}, "debye_temperature_of_the_mean_frequency_K": 301, "widest_gap_cm-1": 56, "branch_groups": [{"branches": 20, "range_cm-1": [0, 274], "kinetic_energy_percent": {"S": 43, "Ag": 30, "Sr": 15, "Sn": 12}}, {"branches": 4, "range_cm-1": [330, 371], "kinetic_energy_percent": {"S": 84, "Sn": 15}}], "zero_point_energy_meV_per_atom": 29.2, "vibrational_free_energy_meV_per_atom": {"50 K": 28, "100 K": 22, "200 K": -3, "298 K": -39, "600 K": -190, "1000 K": -451}, "vibrational_entropy_J_per_K_mol_atoms": {"50 K": 7.3, "100 K": 16.7, "200 K": 30.1, "298 K": 39.2, "600 K": 56.0, "1000 K": 68.6}, "isochoric_heat_capacity_J_per_K_mol_atoms": {"50 K": 10.5, "100 K": 16.7, "200 K": 21.8, "298 K": 23.3, "600 K": 24.5, "1000 K": 24.8}, "isochoric_specific_heat_at_298_K_J_per_g_K": 0.339, "mean_on_site_force_constant_N_per_m": {"Ag": 57, "Sr": 37, "Sn": 236, "S": 110}, "rms_displacement_along_one_axis_at_298_K_Å": {"Ag": 0.159, "Sr": 0.141, "Sn": 0.106, "S": 0.122}, "rms_displacement_along_one_axis_at_0_K_Å": {"Ag": 0.053, "Sr": 0.053, "Sn": 0.04, "S": 0.057}, "rms_displacement_by_axis_at_298_K_Å": {"Ag": {"a": 0.131, "b": 0.163, "c": 0.179}, "Sr": {"a": 0.155, "b": 0.149, "c": 0.115}, "Sn": {"a": 0.1, "b": 0.112, "c": 0.106}, "S": {"a": 0.115, "b": 0.121, "c": 0.131}}}, "structure": {"cell": {"a": 6.9, "b": 7.125, "c": 7.824}, "sites": [["Ag", "4i", 0, 0, 0.3083], ["Sr", "2b", 0.5, 0, 0], ["Sn", "2d", 0, 0.5, 0], ["S", "8k", 0.202, 0.306, 0.8227]], "relaxed_in": "r²SCAN", "starting_structure": "a calculated one, made by putting other elements into a structure from the Materials Project or the Crystallography Open Database and relaxing it with the learned potential PET-OMat"}, "ground_state": {"method": "r²SCAN", "program": "dft", "energy_above_hull_meV_per_atom": 0, "magnetic_order": "none"}, "notes_on_the_results": {"notes": ["For the interpolation, each force constant, apart from the dipoles' part, which is summed by Ewald's method, is shared among its pair's periodic images, with weights that fall as the seventh power of their distance, and the shares are then adjusted to meet Born and Huang's conditions of rotational invariance and zero stress. That leaves the modes at the superlattice's own wavevectors as they were calculated.", "The zone's boundary is listed only where a wave doubles the cell. The softest mode there has 83% of its kinetic energy on Ag, and moves the atoms mostly along c. Ag moves furthest.", "The dispersion's lines are in the reciprocal axes of the conventional cell, and run from Γ up to the wave that doubles the primitive cell. A point with * is interpolated, which is least sure for the lowest branches, and can make a real mode imaginary, or an imaginary one real. At ζ = 0 the longitudinal modes have their shift for that direction."]}, "run_times": {"this_property": ["r²SCAN single point (8 atoms, 360 k-points): 25 s on 4 vCPUs (AMD EPYC).", "r²SCAN single point, 57 runs: from 14 s (8 atoms, 360 k-points) to 42 s (16 atoms, 180 k-points) on 16 vCPUs (AMD EPYC), summing to 28 min.", "r²SCAN DFPT permittivity and Born charges with their ground state (8 atoms, 5×5×5 k-mesh, further k-points of its own for the field's response): 23 s on 16 vCPUs (AMD EPYC).", "phonopy, phonon spectrum and thermal properties from given force constants (8 atoms): 4 s on 4 vCPUs (AMD EPYC).", "phonopy, phonon spectrum and thermal properties from given force constants (8 atoms): 21 s on 1 vCPU (Intel Xeon).", "phonopy, phonon density of states from given force constants (8 atoms): 9 s on 1 vCPU (Intel Xeon).", "phonopy, phonon dispersion from given force constants (8 atoms): 1 s on 1 vCPU (Intel Xeon).", "Together these used 7.5 vCPU-hours."]}}